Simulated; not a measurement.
{"formula": "SrCaCu2Si2", "space_group": "P-3m1", "property": "optical response and colour of a metal", "method": {"name": "r²SCAN", "program": "dft", "known_error": "In our tests on 21 metals, its reflectance near 633 nm missed the measured one by 4 percentage points in the median, but by 19 to 28 in copper, TiN and AuAl₂, and in an earlier test by 38 in VN."}, "notes": ["The spectrum is that of independent particles, without local fields or spin–orbit coupling. The free electrons' damping isn't calculated, but taken as 0.1 eV. The transitions between bands are smeared by 0.1 eV, and their lifetimes, which would smooth peaks and dips, are left out.", "r²SCAN puts the filled d bands of Cu too high, so any transitions from them begin too low, in a true metal by some tenths of an eV.", "The lowest plasmon is taken as the first energy at which ε₁ rises through zero with an ε₂ under 2, or under 5 if that zero is sharp. The strongest peak of energy loss can lie far higher."], "structure": {"cell": {"a": 4.045, "c": 9.033}, "sites": [["Sr", "1a", 0, 0, 0], ["Ca", "1b", 0, 0, 0.5], ["Cu", "2d", "1/3", "2/3", 0.2629], ["Si", "2d", "1/3", "2/3", 0.7401]], "relaxed_in": "r²SCAN", "starting_structure": "a calculated one from the Alexandria database"}, "values": {"unscreened_plasma_energy_of_free_electrons_eV": 4.98, "least_unscreened_plasma_energy_over_polarisations_eV": 1.12, "polarisation_of_plasmon_and_onset": "across c", "lowest_plasmon_eV": 3.25, "interband_onset_eV": null, "width_of_clear_window_above_plasmon_eV": 0.0, "reflectance_percent": {"450 nm": 63, "550 nm": 67, "633 nm": 63, "650 nm": 62}, "permittivity_at_633_nm": {"ε1": -7.4, "ε2": 9.6}, "dip_in_reflectance": {"wavelength_nm": 740, "reflectance_percent": 60}, "interband_ε2": {"0.5 eV": 3.5, "0.75 eV": 3.2, "1 eV": 24, "1.25 eV": 28, "1.5 eV": 17, "2 eV": 8.7, "3 eV": 3.5, "5 eV": 6.1}, "plasmonic_quality_−ε1/ε2_at_633_nm": 0.77, "colour_CIELAB": {"L*": 85, "a*": -4, "b*": 4, "C*": 6}, "sunlight_absorbed_by_an_opaque_piece_percent": 39, "daylight_through_a_10_nm_film_percent": 35, "width_of_hyperbolic_range_eV": 0.44, "absorption_of_a_small_sphere_in_water_um2_per_um3": {"400 to 700 nm": 40, "700 to 1350 nm": 4.2}, "mean_interband_ε2_from_800_to_2500_nm": 16}, "ground_state": {"method": "r²SCAN", "program": "dft", "energy_above_hull_meV_per_atom": 30, "magnetic_order": "none", "kind_of_order_is_decided_in_this_method": false}, "notes_on_the_results": {"notes": ["A reflectance is a flat surface's at normal incidence, and the colour is that of its mirror reflection in daylight. They and ε are means over polarisations. The film is free-standing, and the sunlight is AM1.5G. The sphere is far smaller than the wavelength, and a value for a range is a mean over photon energy. The dip is the lowest clear local minimum from 390 to 750 nm, and its place is only rough.", "The crystal is so anisotropic that the film is calculated from the whole tensor of ε, and not from its mean. The film's value is the daylight that passes through flat grains which are much wider than the wavelength, averaged over all their orientations, for unpolarised light that falls face on. A single crystal 10 nm thick would pass 31 to 43%, depending on its orientation. A film whose grains are far smaller than its thickness would pass 35%, by Bruggeman's effective medium. We haven't tested either model of the grains against a measured film, and grains of a size between them can give a value outside both.", "The free electrons' plasma energy is 4.98 eV (6.1 across c and 1.1 along c). The plasmon is given for light polarised across c, where the crystal conducts best. With the transitions between bands, the lowest plasmon lies at 3.25 eV, where that polarisation's ε₁ rises through zero and ε₂, with the free electrons' part, is 1.3. By axis, the lowest plasmons are: 3.25 eV across c and none under 8 eV (a zero at 0.30 eV is too damped) along c.", "Up to 8 eV, the mean ε₂ of the transitions between bands has local peaks of 29 at 1.2 eV and 7.3 at 3.9 eV. For light polarised across c, the ε₂ of the transitions between bands is already over 1 at 0.3 eV, the lowest energy that is looked at, so no onset is given. It is over 1 at the plasmon, so no clear window, in which it would stay under 1, opens there.", "At 633 nm, by axis, ε is −16 + 11i across c and 10 + 7.2i along c. Depending on the polarisation, it reflects 78% across c and 33% along c, a contrast of 44 points by the unrounded values.", "Between 0.5 and 5 eV, a small sphere of it in water absorbs with its most prominent peak at 2.88 eV, where its cross-section for each volume is 123 μm² per μm³ and ε is −3.4 + 1.8i for the polarisation that absorbs most. The sphere's plasmon needs ε₁ near −3.5 and a small ε₂.", "From 1.76 eV to 2.20 eV the crystal is hyperbolic: ε₁ is negative for one polarisation and positive for another, and in both larger in size than ε₂. The loss matters least at 2.04 eV, where ε is −15 + 9.0i across c and 11 + 7.5i along c. Its lower end is set by the negative ε₁, and just beyond it ε is −17 + 17i across c. Its upper end is set by the positive ε₁, and just beyond it ε is 12 + 13i along c. The next widest such range is from 0.52 to 0.81 eV."]}, "run_times": {"this_property": ["r²SCAN single point with independent-particle optics (6 atoms, 540 k-points, 81 bands, k·p interpolation between the k-points): 57 s on 4 vCPUs (AMD EPYC)."]}}